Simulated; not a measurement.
{"formula": "ZrTiPt2Sn2", "space_group": "Pm", "property": "effective masses", "method": {"name": "r²SCAN without spin–orbit coupling or phonons, as the bare bands' conductivity masses, averaged over each edge's carriers at 300 K", "program": "The DFT code and BoltzTraP2 26.3.1", "known_error": "In our tests against HSE06 with spin–orbit coupling, r²SCAN's mean masses were 8% off for the electrons of 12 semiconductors and 13% off for the holes of nine, which were mostly too light."}, "notes": ["A carrier's mass is the harmonic mean over directions.", "The distance to the next band is the least at one k-point, among the states within 0.1 eV of the edge.", "Spin–orbit coupling on its heavy atoms can change the masses markedly.", "Coordinates of k are in the reciprocal axes of the conventional cell.", "The remaining notes are on the crystal's structure and ground state.", "In an intermetallic compound, boride, carbide or silicide of a transition metal, the gap in r²SCAN can be too wide as well as too narrow.", "With spin–orbit coupling a gap in r²SCAN is usually too narrow, so it needn't be nearer the real one than the gap without."], "caution": "The crystal's structure or ground state is in some doubt; see the notes after the results.", "structure": {"cell": {"a": 8.89, "b": 4.446, "c": 13.334, "beta": 109.46}, "sites": [["Zr", "1a", 0, 0, 0], ["Zr", "1a", 0.2504, 0, 0.4985], ["Zr", "1a", 0.5012, 0, 0], ["Zr", "1b", 0.1243, 0.5, 0.7481], ["Ti", "1a", 0.7479, 0, 0.4967], ["Ti", "1b", 0.3761, 0.5, 0.2499], ["Ti", "1b", 0.6243, 0.5, 0.7466], ["Ti", "1b", 0.8748, 0.5, 0.2501], ["Pt", "1a", 0.1865, 0, 0.8741], ["Pt", "1a", 0.4402, 0, 0.3715], ["Pt", "1a", 0.6869, 0, 0.8699], ["Pt", "1a", 0.9328, 0, 0.3727], ["Pt", "1b", 0.0639, 0.5, 0.1298], ["Pt", "1b", 0.3182, 0.5, 0.6244], ["Pt", "1b", 0.5666, 0.5, 0.1292], ["Pt", "1b", 0.8064, 0.5, 0.6199], ["Sn", "1a", 0.1257, 0, 0.2513], ["Sn", "1a", 0.3787, 0, 0.7488], ["Sn", "1a", 0.6263, 0, 0.2508], ["Sn", "1a", 0.8686, 0, 0.7438], ["Sn", "1b", 0.2522, 0.5, 0.0038], ["Sn", "1b", 0.5019, 0.5, 0.4954], ["Sn", "1b", 0.7503, 0.5, 0.9988], ["Sn", "1b", 0.9948, 0.5, 0.4965]], "relaxed_in": "r²SCAN", "starting_structure": "a calculated one from the Open Quantum Materials Database"}, "values": {"electron_mass_mₑ": 1.2, "electron_masses_by_direction_mₑ": {"normal to the ab plane": 1.2, "along b": 1.3, "along a": 1.3}, "electron_density_of_states_mass_mₑ": 2.4, "effective_density_of_conduction_states_at_300_K_per_cm3": 9.4e+19, "conduction_bottom_at": "zone-boundary point k = (0, 0.5, 0.5)", "distance_to_the_next_conduction_band_eV": 0.0, "hole_mass_mₑ": 1.0, "hole_masses_by_direction_mₑ": {"at 9° from a": 0.99, "along b": 1.1, "at 9° from the normal to the ab plane": 1.1}, "hole_density_of_states_mass_mₑ": 3.3, "effective_density_of_valence_states_at_300_K_per_cm3": 1.5e+20, "valence_top_at": "Γ", "distance_to_the_next_valence_band_eV": 0.0}, "ground_state": {"method": "r²SCAN", "program": "dft", "energy_above_hull_meV_per_atom": 12, "magnetic_order": "none"}, "notes_on_the_results": {"notes": ["Two bands meet at the conduction bottom, to within 5 meV.", "Three bands meet at the valence top, to within 5 meV.", "The remaining notes are on the crystal's structure and ground state.", "The ground state's band edges weren't searched for again with spin–orbit coupling, so its gap with that may be too wide."]}, "run_times": {"this_property": ["r²SCAN single point with band energies, 6 runs (24 atoms, 18 k-points): from 33 s (bands at 39 k-points) to 3.7 min (bands at 320 k-points) on 16 vCPUs (AMD EPYC), summing to 15 min.", "BoltzTraP2, band interpolation and Boltzmann transport (24 atoms, 18 bands, 796 irreducible k-points): 33 s on 4 vCPUs (AMD EPYC).", "Together these used 3.9 vCPU-hours."]}}